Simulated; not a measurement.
{"formula": "Sr2Ag6Al3", "space_group": "R-3c", "property": "optical response and colour of a metal", "method": {"name": "r²SCAN", "program": "dft", "known_error": "In our tests on 21 metals, its reflectance near 633 nm missed the measured one by 4 percentage points in the median, but by 19 to 28 in copper, TiN and AuAl₂, and in an earlier test by 38 in VN."}, "notes": ["The spectrum is that of independent particles, without local fields or spin–orbit coupling. The free electrons' damping isn't calculated, but taken as 0.1 eV. The transitions between bands are smeared by 0.1 eV, and their lifetimes, which would smooth peaks and dips, are left out.", "A reflectance is a flat surface's at normal incidence, and the colour is that of its mirror reflection in daylight. They and ε are means over polarisations. The film is free-standing and has that mean ε, and the sunlight is AM1.5G. The sphere is far smaller than the wavelength, and a value for a range is a mean over photon energy. The dip is the lowest clear local minimum from 390 to 750 nm, and its place is only rough.", "r²SCAN puts the filled d bands of Ag too high, so any transitions from them begin too low, in a true metal by some tenths of an eV.", "The lowest plasmon is taken as the first energy at which ε₁ rises through zero with an ε₂ under 2, or under 5 if that zero is sharp. The strongest peak of energy loss can lie far higher. Over 8 eV ε₁ often grazes zero, so the plasmon can be many eV wide, and another zero could have counted. Its energy hasn't been tested against measurement."], "values": {"unscreened_plasma_energy_of_free_electrons_eV": 3.01, "least_unscreened_plasma_energy_over_polarisations_eV": 2.86, "polarisation_of_plasmon_and_onset": "none, as they are those of the mean ε", "lowest_plasmon_eV": 9.04, "interband_onset_eV": null, "reflectance_percent": {"450 nm": 51, "550 nm": 64, "633 nm": 65, "650 nm": 65}, "permittivity_at_633_nm": {"ε1": -10, "ε2": 18}, "dip_in_reflectance": {"wavelength_nm": 450, "reflectance_percent": 51}, "interband_ε2": {"0.5 eV": 58, "0.75 eV": 55, "1 eV": 56, "1.25 eV": 42, "1.5 eV": 27, "2 eV": 17, "3 eV": 10, "5 eV": 4.1}, "plasmonic_quality_−ε1/ε2_at_633_nm": 0.56, "colour_CIELAB": {"L*": 83, "a*": -2, "b*": 10, "C*": 10}, "sunlight_absorbed_by_an_opaque_piece_percent": 35, "daylight_through_a_10_nm_film_percent": 29, "width_of_hyperbolic_range_eV": 0.0, "absorption_of_a_small_sphere_in_water_um2_per_um3": {"400 to 700 nm": 22, "700 to 1350 nm": 4.2}, "mean_interband_ε2_from_800_to_2500_nm": 47}, "structure": {"cell": {"a": 8.517, "c": 22.253}, "sites": [["Sr", "12c", 0, 0, 0.0911], ["Ag", "36f", 0.0182, 0.3716, 0.3482], ["Al", "18e", 0.188, 0, 0.25]], "relaxed_in": "r²SCAN", "starting_structure": "a guess, made by putting other elements into another crystal's structure, and relaxing or resizing it with learned potentials"}, "ground_state": {"method": "r²SCAN", "program": "dft", "energy_above_hull_meV_per_atom": 0, "magnetic_order": "none"}, "notes_on_the_results": {"notes": ["The free electrons' plasma energy is 3.01 eV (3.1 across c and 2.9 along c). The mean ε₁ first rises through zero at 0.56 eV, but with an ε₂ of 60 that is too damped to count as a plasmon. The lowest zero that is sharp, or has little loss, is the plasmon at 9.04 eV.", "The mean ε₂ of the transitions between bands is already over 1 at 0.3 eV, the lowest energy that is looked at, so no onset is given. A clear window, in which it stays under 1 just above the plasmon, is looked for only where the plasmon lies under 5 eV.", "Between 0.5 and 5 eV, a small sphere of it in water absorbs with its most prominent peak at 4.36 eV, where its cross-section for each volume is 114 μm² per μm³ and ε is −2.7 + 3.4i for the polarisation that absorbs most. The sphere's plasmon needs ε₁ near −3.5 and a small ε₂.", "From 0.45 eV to 0.69 eV, ε₁ is negative for one polarisation and positive for another, and that is the widest of several such stretches. But to count as hyperbolic it has to be larger in size than ε₂ in both, and no such range is 0.05 eV wide. Within that stretch it comes nearest at 0.51 eV, where ε is −9.4 + 70i across c and 8.5 + 53i along c."]}, "run_times": {"this_property": ["r²SCAN single point with independent-particle optics (22 atoms, 5×5×5 k-mesh, 296 bands, k·p interpolation between the k-points): 69 s on 16 vCPUs (Intel Xeon)."]}}